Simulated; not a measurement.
{"formula": "Pd5PtZn6", "space_group": "Immm", "property": "optical response and colour of a metal", "method": {"name": "r²SCAN", "program": "dft", "known_error": "In our tests on 21 metals, its reflectance near 633 nm missed the measured one by 4 percentage points in the median, but by 19 to 28 in copper, TiN and AuAl₂, and in an earlier test by 38 in VN."}, "notes": ["The spectrum is that of independent particles, without local fields or spin–orbit coupling. The free electrons' damping isn't calculated, but taken as 0.1 eV. The transitions between bands are smeared by 0.1 eV, and their lifetimes, which would smooth peaks and dips, are left out.", "A reflectance is a flat surface's at normal incidence, and the colour is that of its mirror reflection in daylight. They and ε are means over polarisations. The film is free-standing and has that mean ε, and the sunlight is AM1.5G. The sphere is far smaller than the wavelength, and a value for a range is a mean over photon energy.", "The lowest plasmon is taken as the first energy at which ε₁ rises through zero with an ε₂ under 2, or under 5 if that zero is sharp."], "values": {"unscreened_plasma_energy_of_free_electrons_eV": 6.61, "least_unscreened_plasma_energy_over_polarisations_eV": 5.43, "polarisation_of_plasmon_and_onset": "along a", "lowest_plasmon_eV": null, "interband_onset_eV": null, "reflectance_percent": {"450 nm": 48, "550 nm": 53, "633 nm": 63, "650 nm": 65}, "permittivity_at_633_nm": {"ε1": -6.8, "ε2": 9.2}, "interband_ε2": {"0.5 eV": 58, "0.75 eV": 21, "1 eV": 13, "1.25 eV": 9.8, "1.5 eV": 8.8, "2 eV": 8.6, "3 eV": 8.4, "5 eV": 7.2}, "plasmonic_quality_−ε1/ε2_at_633_nm": 0.74, "colour_CIELAB": {"L*": 79, "a*": 5, "b*": 6, "C*": 8}, "sunlight_absorbed_by_an_opaque_piece_percent": 30, "daylight_through_a_10_nm_film_percent": 40, "width_of_hyperbolic_range_eV": 0.0, "absorption_of_a_small_sphere_in_water_um2_per_um3": {"400 to 700 nm": 27, "700 to 1350 nm": 4.3}, "mean_interband_ε2_from_800_to_2500_nm": 18}, "structure": {"cell": {"a": 4.381, "b": 5.814, "c": 13.148}, "sites": [["Pd", "2a", 0, 0, 0], ["Pd", "4i", 0, 0, 0.3317], ["Pd", "4j", 0.5, 0, 0.1674], ["Pt", "2d", 0.5, 0, 0.5], ["Zn", "4h", 0, 0.2494, 0.5], ["Zn", "8l", 0, 0.2503, 0.1663]], "relaxed_in": "r²SCAN", "starting_structure": "a calculated one from the Alexandria database"}, "ground_state": {"method": "r²SCAN", "program": "dft", "energy_above_hull_meV_per_atom": 9, "magnetic_order": "none"}, "notes_on_the_results": {"notes": ["The free electrons' plasma energy is 6.61 eV (7.3 along a, 5.4 along b and 7.0 along c). The plasmon is given for light polarised along a, where the crystal conducts best. That polarisation's ε₁ first rises through zero at 3.95 eV, but with an ε₂ of 5.5 that is too damped to count as a plasmon. That polarisation has no plasmon up to 24 eV.", "Up to 8 eV, the mean ε₂ of the transitions between bands has a local peak of 7.3 at 5.0 eV. For light polarised along a, the ε₂ of the transitions between bands is already over 1 at 0.3 eV, the lowest energy that is looked at, so no onset is given.", "At 633 nm, by axis, ε is −8.8 + 7.3i along a, −2.8 + 13i along b and −8.7 + 7.4i along c. Depending on the polarisation, it reflects 69% along a, 52% along b and 68% along c, a contrast of 17 points.", "Between 0.5 and 5 eV, a small sphere of it in water absorbs with its most prominent peak at 3.80 eV, where its cross-section for each volume is 56 μm² per μm³ and ε is −0.55 + 5.5i for the polarisation that absorbs most. The sphere's plasmon needs ε₁ near −3.5 and a small ε₂.", "From 4.97 eV to 5.29 eV, ε₁ is negative for one polarisation and positive for another, and that is the widest of several such stretches. But to count as hyperbolic it has to be larger in size than ε₂ in both, and no such range is 0.05 eV wide. Within that stretch it comes nearest at 5.22 eV, where ε is −0.44 + 6.3i along a, 0.82 + 8.4i along b and −0.52 + 6.3i along c."]}, "run_times": {"this_property": ["r²SCAN single point with independent-particle optics (12 atoms, 432 k-points, 176 bands, k·p interpolation between the k-points): 5.2 min on 4 vCPUs (AMD EPYC)."]}}